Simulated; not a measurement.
{"formula": "Ce(C6H4O3N)(SO4)·H2O", "space_group": "P-1", "property": "a calculation that gave no result", "of": {"calculation": "the dielectric response"}, "method": {"name": "the dielectric response, for the crystal as relaxed in r²SCAN+rVV10", "program": "dft"}, "notes": ["Perturbation theory here doesn't take r²SCAN+rVV10 with spin. So this calculation moves atoms for the vibrations and the Born charges, and takes the electronic permittivity from HSE06, or failing that from PBEsol. It also repeats the whole in PBEsol, for comparison.", "The remaining notes are on the crystal's structure and ground state.", "r²SCAN leaves the 4f electron of trivalent Ce at the Fermi level, which can make an insulator a metal. A partly filled 4f shell has several states in r²SCAN, and a calculation can end in one that is up to 0.1 eV per atom above the lowest.", "Beside the open 4f shell of trivalent Ce, Eu or Yb, the gap in r²SCAN+rVV10 usually opens at the 4f levels, and was 4 to 8 times too narrow in our tests on five oxides.", "r²SCAN+rVV10 can choose the wrong magnetic order, or give one to a crystal that really has none."], "caution": "The crystal's structure or ground state is in some doubt; see the notes after the results.", "structure": {"cell": {"a": 6.576, "b": 7.275, "c": 10.302, "alpha": 77.25, "beta": 86.26, "gamma": 92.04}, "sites": [["N", "2i", 0.1999, 0.1264, 0.3545], ["H", "2i", 0.1451, 0.4618, 0.777], ["H", "2i", 0.1842, 0.8448, 0.3499], ["H", "2i", 0.2233, 0.4057, 0.3633], ["H", "2i", 0.2943, 0.3252, 0.6092], ["H", "2i", 0.2693, 0.742, 0.5898], ["H", "2i", 0.3115, 0.6109, 0.8023], ["Ce", "2i", 0.3289, 0.2337, 0.0146], ["C", "2i", 0.2142, 0.9421, 0.4131], ["C", "2i", 0.2356, 0.2637, 0.4216], ["C", "2i", 0.2729, 0.2159, 0.5542], ["C", "2i", 0.2587, 0.8904, 0.5448], ["C", "2i", 0.2837, 0.0269, 0.6188], ["C", "2i", 0.3236, 0.9806, 0.7635], ["O", "2i", 0.039, 0.7367, 0.0066], ["O", "2i", 0.1049, 0.635, 0.2394], ["O", "2i", 0.1428, 0.1729, 0.233], ["O", "2i", 0.2869, 0.4792, 0.7974], ["O", "2i", 0.2639, 0.0956, 0.8294], ["O", "2i", 0.3316, 0.8743, 0.0921], ["O", "2i", 0.3371, 0.5596, 0.0664], ["O", "2i", 0.4195, 0.8342, 0.8071], ["S", "2i", 0.1958, 0.701, 0.1031]], "relaxed_in": "r²SCAN+rVV10", "starting_structure": "a measured one from the Crystallography Open Database"}, "ground_state": {"method": "r²SCAN+rVV10", "program": "dft", "energy_above_hull_meV_per_atom": 206, "magnetic_order": "ferromagnetic", "kind_of_order_is_decided_in_this_method": false}, "notes_on_the_results": {"notes": ["It was stopped before it finished.", "The remaining notes are on the crystal's structure and ground state.", "The magnetic order is undecided, since the lowest states are too close to rank with confidence."]}, "run_times": {"this_calculation": ["r²SCAN+rVV10 single point with Berry-phase polarisation, 37 runs (46 atoms, 120 k-points, spin-polarised): 8.8 to 41 min each on 32 vCPUs (Intel Xeon), summing to 9.5 h.", "r²SCAN+rVV10 single point with Berry-phase polarisation, 102 runs (46 atoms, 120 k-points, spin-polarised): 6.7 to 64 min each on 16 vCPUs, summing to 37 h.", "r²SCAN+rVV10 single point with Berry-phase polarisation, with its SCF unconverged, 101 runs (46 atoms, 120 k-points, spin-polarised): 5.6 to 63 min each on 16 vCPUs, summing to 32 h.", "HSE06 single point (46 atoms, 18 k-points, spin-polarised): 41 min on 16 vCPUs (Intel Xeon).", "PBEsol+U single point, 3 runs (46 atoms, spin-polarised): from 36 s (24 k-points) to 2.7 min (80 k-points) on 16 vCPUs (Intel Xeon), summing to 4.4 min.", "PBEsol+U search for the lowest filling of the orbitals (46 atoms, 8 k-points, spin-polarised, light settings): 3.4 min on 4 vCPUs (Intel Xeon).", "PBEsol+U relaxation (46 atoms, 24 k-points, spin-polarised, 12 steps): 6.1 min on 16 vCPUs (Intel Xeon).", "PBEsol+U single point with band energies, 2 runs (46 atoms, 80 k-points, spin-polarised): 94 s (bands at 22 k-points) and 3.8 min (bands at 106 k-points) on 16 vCPUs (Intel Xeon).", "Together these used 1423 vCPU-hours."]}}